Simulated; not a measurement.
{"formula": "HgSe", "space_group": "F-43m", "property": "the elastic constants, and the bulk, shear and Young's moduli, in a hybrid", "method": {"name": "small strains in a hybrid, starting from the crystal as relaxed in B3LYP", "program": "dft", "run_in": "B3LYP", "as_run": ["The DFT code strained the relaxed crystal in B3LYP. Its stresses are corrected for a coarse k-mesh by runs of r²SCAN. r²SCAN has next to no gap there, so that correction is rough. With unscreened exchange a metal's shear constants may be further off."], "in_general": "The crystal is strained slightly along each independent direction, in the hybrid that relaxed it and its own magnetic order. Each cell's atoms are relaxed on a coarse k-mesh, and r²SCAN's change of stress on a fine one corrects for that, except in a magnetic or correlated insulator, or where a strain nearly closes r²SCAN's gap. The moduli are Hill's means at 0 K. The DFT code relaxes the crystal and each strained cell's atoms, and gives the stresses. Our own scripts combine them and fit the constants."}, "caution": "Some of these results are doubtful; see the notes after them.", "values": {"bulk_modulus_in_GPa": 43, "shear_modulus_in_GPa": 16, "Young's_modulus_in_GPa": 42}, "structure": {"cell": {"a": 6.304}, "sites": [["Hg", "4a", 0, 0, 0], ["Se", "4c", 0.25, 0.25, 0.25]], "relaxed_in": "B3LYP", "starting_structure": "a measured one from the Crystallography Open Database"}, "notes_on_the_results": {"notes": ["The DFT code strained the relaxed crystal in B3LYP. Its stresses are corrected for a coarse k-mesh by runs of r²SCAN. r²SCAN has next to no gap there, so that correction is rough. With unscreened exchange a metal's shear constants may be further off.", "Elastic constants in GPa (atoms relaxed under strains of about 2%): C₁₁ = 54.1, C₁₂ = 36.7, C₄₄ = 23.1.", "A polycrystal, by Hill's mean: bulk modulus 42.5 GPa, shear modulus 15.6 GPa, Young's modulus 41.8 GPa, Poisson's ratio 0.34.", "With 1,000 k-points on the coarse mesh in place of 729, the bulk and shear moduli are 42.5 and 15.7 GPa, and single strains' stiffnesses move by up to 1%.", "Held at the hybrid's lattice and not its own, and with its atoms relaxed, r²SCAN gives a bulk modulus of 37.0 GPa and a shear modulus of 15.0 GPa."], "on_the_method": {"caveats": ["With 1,000 k-points on the coarse mesh in place of 729, the bulk and shear moduli are 42.5 and 15.7 GPa, and single strains' stiffnesses move by up to 1%."]}}, "run_times": {"this_calculation": ["r²SCAN relaxation in a fixed cell for the elastic constants (2 atoms, 18×18×18 k-mesh, 1 step): 23 s on 4 vCPUs (AMD EPYC).", "r²SCAN relaxation in a fixed cell for the elastic constants, 2 runs (2 atoms, 18×18×18 k-mesh, 3 steps): 78 s each on 16 vCPUs (Intel Xeon).", "B3LYP relaxation in a fixed cell for the elastic constants, 2 runs (2 atoms, 9×9×9 k-mesh): 74 s (2 steps) and 2.0 min (1 step) on 16 vCPUs.", "r²SCAN single point for the elastic constants, 6 runs (2 atoms): from 4 s (9×9×9 k-mesh) to 22 s (18×18×18 k-mesh) on 4 vCPUs (AMD EPYC), summing to 70 s.", "B3LYP single point for the elastic constants, 2 runs (2 atoms, 10×10×10 k-mesh): 67 to 76 s each on 16 vCPUs (Intel Xeon).", "Together these used 2.3 vCPU-hours."]}}